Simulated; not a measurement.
{"formula": "C18H12MnNO7", "space_group": "P-1", "property": "magnetic ground state among collinear orders", "method": {"name": "r²SCAN+rVV10", "program": "dft", "known_error": "On insulators without a U in our tests, it told rightly whether a magnet has a net moment or is an antiferromagnet in 124 of 135, missed measured ordered moments by 0.4 μB on average, and gave an order to 9 of 22 that really have none. Its competing phases and elements may have used any of our builds. Put on one zero, their energies agreed within 0.13 meV per atom in nine of ten, but about one magnetic run in fifty ended in another state."}, "notes": ["In a crystal of molecules, the gap in r²SCAN+rVV10 was typically 35 to 45% narrower than by G₀W₀ in our tests."], "values": {"magnetic_order": "none", "kind_of_order_is_decided_in_this_method": true, "net_moment_μB_per_formula_unit": 0.0}, "structure": {"cell": {"a": 6.854, "b": 11.171, "c": 11.816, "alpha": 67.86, "beta": 84.17, "gamma": 87.78}, "sites": [["N", "2i", 0.2363, 0.1718, 0.0445], ["H", "2i", -0.0166, 0.3821, 0.6181], ["H", "2i", 0.0946, 0.6132, 0.1807], ["H", "2i", 0.0953, 0.776, 0.6112], ["H", "2i", 0.1801, 0.3638, 0.7102], ["H", "2i", 0.252, 0.5473, 0.0189], ["H", "2i", 0.2914, 0.017, 0.991], ["H", "2i", 0.3999, 0.4761, 0.8925], ["H", "2i", 0.3876, 0.3153, 0.3558], ["H", "2i", 0.4115, 0.6637, 0.5676], ["H", "2i", 0.4459, 0.6232, 0.2492], ["H", "2i", 0.4838, 0.1788, 0.4728], ["H", "2i", 0.4958, 0.1406, 0.8005], ["Mn", "2i", 0.0681, 0.0724, 0.2065], ["C", "2i", 0.0099, 0.5795, 0.7057], ["C", "2i", 0.0176, 0.7086, 0.694], ["C", "2i", 0.0716, 0.2523, 0.215], ["C", "2i", 0.0727, 0.9234, 0.1808], ["C", "2i", 0.0745, 0.9955, 0.6487], ["C", "2i", 0.0876, 0.5133, 0.1906], ["C", "2i", 0.1238, 0.4227, 0.6231], ["C", "2i", 0.1548, 0.8619, 0.8674], ["C", "2i", 0.1722, 0.3457, 0.1107], ["C", "2i", 0.1779, 0.4746, 0.0996], ["C", "2i", 0.2649, 0.2994, 0.0191], ["C", "2i", 0.2664, 0.4191, 0.5185], ["C", "2i", 0.2942, 0.0458, 0.2832], ["C", "2i", 0.3191, 0.1188, 0.9666], ["C", "2i", 0.379, 0.3743, 0.9125], ["C", "2i", 0.4342, 0.188, 0.8607], ["C", "2i", 0.4553, 0.2818, 0.4421], ["C", "2i", 0.4657, 0.3188, 0.8334], ["O", "2i", 0.0741, 0.828, 0.164], ["O", "2i", 0.1026, 0.5536, 0.6103], ["O", "2i", 0.1658, 0.0354, 0.5552], ["O", "2i", 0.2954, 0.8156, 0.91], ["O", "2i", 0.3196, 0.2979, 0.5374], ["O", "2i", 0.3222, 0.5126, 0.4297], ["O", "2i", 0.4359, 0.0337, 0.3299]], "relaxed_in": "r²SCAN+rVV10", "starting_structure": "a measured one from the Crystallography Open Database"}, "ground_state": {"method": "r²SCAN+rVV10", "program": "dft", "energy_above_hull_meV_per_atom": 301}, "notes_on_the_results": {"notes": ["No moments survive from a start with parallel spins."]}}